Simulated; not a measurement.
{"formula": "TcCl2F2", "space_group": "Immm", "property": "magnetic ordering temperature, exchange couplings and magnons", "method": {"name": "r²SCAN+rVV10 fit to collinear orders' energies, with a classical Monte Carlo", "program": "The DFT code and UppASD 6.0.2", "known_error": "On insulators in our tests, it came within a quarter of the measured ordering temperature for 8 of 17, and was mostly too high."}, "notes": ["The couplings are from the energies of collinear orders, with the relaxed crystal held. 16 runs were made, in cells of up to 20 atoms. The k-meshes have 30 to 64 points.", "The magnons are from linear spin-wave theory without anisotropy.", "The Curie–Weiss temperature is much rougher than an ordering temperature, and can have the wrong sign where couplings compete.", "A coupling's neighbours are the number of such pairs that an atom of its first site has, on average.", "With the same couplings, quantum spins S would have mean-field and Curie–Weiss temperatures (S + 1)/S times as large as these classical ones.", "The remaining notes are on the crystal's structure and ground state.", "Without a U, the gap in r²SCAN+rVV10 of a compound with moments on an open d shell can be several times too narrow.", "r²SCAN+rVV10 can choose the wrong magnetic order, or give one to a crystal that really has none."], "caution": "Some of these results are doubtful; see the notes after them.", "structure": {"cell": {"a": 6.461, "b": 7.347, "c": 7.294}, "sites": [["Tc", "4e", 0.2199, 0, 0], ["Cl", "4g", 0, 0.2526, 0], ["Cl", "4h", 0, 0.2852, 0.5], ["F", "8m", 0.2252, 0, 0.2601]], "relaxed_in": "r²SCAN+rVV10", "starting_structure": "a calculated one from the Alexandria database"}, "values": {"neel_temperature_K": null, "mean_field_temperature_K": 589, "curie_weiss_temperature_K": -629, "model_keeps_the_order": true, "magnon_bandwidth_meV": 61, "fastest_magnon_speed_km_per_s": 28, "slowest_magnon_speed_km_per_s": 5.7, "mean_spins_with_what_they_induce_μB": {"Tc": 2.0}, "chief_couplings": [{"pair": "Tc–Tc", "distance_Å": 2.84, "neighbours": 1, "spins": "opposed", "J_meV": -145.9}, {"pair": "Tc–Tc", "distance_Å": 3.62, "neighbours": 1, "spins": "opposed", "J_meV": -6.8}, {"pair": "Tc–Tc", "distance_Å": 5.19, "neighbours": 4, "spins": "parallel", "J_meV": -0.6}, {"pair": "Tc–Tc", "distance_Å": 6.1, "neighbours": 8, "spins": "opposed", "J_meV": -0.6}, {"pair": "Tc–Tc", "distance_Å": 6.46, "neighbours": 2, "spins": "parallel", "J_meV": -1.0}, {"pair": "Tc–Tc", "distance_Å": 7.29, "neighbours": 2, "spins": "parallel", "J_meV": -0.11}, {"pair": "Tc–Tc", "distance_Å": 7.35, "neighbours": 2, "spins": "parallel", "J_meV": -0.18}]}, "ground_state": {"method": "r²SCAN+rVV10", "program": "dft", "energy_above_hull_meV_per_atom": 63, "magnetic_order": "antiferromagnetic"}, "notes_on_the_results": {"notes": ["They are fitted to E = −Σ J e·e over pairs of unit vectors, so a positive J favours parallel spins. There are 7 couplings, out to 7.3 Å, which take in those of longer bonds. The fit misses the energies by 0.08 meV per spin, where those energies span 160 meV per spin.", "All of one atom's couplings add up to: Tc +152 meV. In such a sum each counts as positive where it favours this order. In the model, parallel spins lie 157 meV per spin above this order, with the structure held.", "In the model this order is stable against every small turn, so no spiral, canting or other order lies lower.", "In a classical Monte Carlo (UppASD) it orders at 24 K, against 589 K in mean field. Many other orders have almost the same energy, and the order in which the simulated sample began may only be frozen in, so the Monte Carlo's figure is an upper bound."]}, "run_times": {"this_property": ["r²SCAN+rVV10 single point, 7 runs (spin-polarised): from 15 s (10 atoms, 4×4×4 k-mesh) to 34 s (20 atoms, 36 k-points) on 4 vCPUs (Intel Xeon), summing to 2.7 min.", "r²SCAN+rVV10 single point, 9 runs (20 atoms, 30 k-points, spin-polarised): 6 to 22 s each on 16 vCPUs (Intel Xeon), summing to 92 s.", "UppASD, classical Heisenberg Monte Carlo temperature scan with the model's ground state and spin waves (4 spins and 40 couplings per cell, supercells of some thousands of spins): 15 s on 16 vCPUs (AMD EPYC).", "Together these used 39 vCPU-minutes."]}}